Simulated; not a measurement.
{"formula": "BaMnO3", "space_group": "R-3m", "property": "band gap", "method": {"name": "HSE06, without phonons or spin–orbit coupling", "program": "dft", "known_error": "In our tests on 44 magnetic insulators of 3d metals, HSE06 missed the measured gap, mostly an edge of absorption, by 0.7 eV on average, and was usually too wide."}, "notes": ["Whether the gap is direct is judged in the zone of the magnetic cell, which is twice as large as the crystal's primitive cell and folds its bands.", "Excitations within a partly filled d shell can absorb light far below this gap.", "The remaining notes are on the crystal's structure and ground state.", "r²SCAN+U can choose the wrong magnetic order, or give one to a crystal that really has none."], "structure": {"cell": {"a": 5.673, "c": 20.963}, "sites": [["Ba", "3a", 0, 0, 0], ["Ba", "6c", 0, 0, 0.2193], ["Mn", "3b", 0, 0, 0.5], ["Mn", "6c", 0, 0, 0.3813], ["O", "9e", 0.5, 0, 0], ["O", "18h", 0.1469, 0.8531, 0.5585]], "relaxed_in": "r²SCAN+U (U = 1.7 eV on Mn)", "starting_structure": "a calculated one from the Materials Project"}, "values": {"band_gap_eV": 3.56, "gap_type": "direct", "least_direct_gap_eV": 3.56, "sizes_of_the_largest_moments_within_atomic_spheres_μB": {"Mn": 2.61}}, "measured": ["Measured on BaMnO3 (hexagonal, P63/mmc): ordered moment 3 μB (for Mn, 1.8 K)."], "ground_state": {"method": "r²SCAN+U", "program": "dft", "energy_above_hull_meV_per_atom": 0, "band_gap_eV": 2.37, "magnetic_order": "antiferromagnetic"}, "run_times": {"this_property": ["HSE06 single point with band energies (30 atoms, 25 k-points, bands at 1 k-point, spin-polarised): 63 s on 16 vCPUs (Intel Xeon)."]}}